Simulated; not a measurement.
{"film": "amorphous Ga–Zn oxide (Ga:Zn = 2:1)", "defect": "one H in an oxygen vacancy", "method": "Plane-wave PAW DFT in VASP 6.6.1, with the potentials In_d, Ga_d_GW, Zn, O and H, at 450 eV, in a periodic amorphous cell of about 72 metal atoms, made self-consistent at the one k-point (¼, ¼, ¼). Each run begins with a rough one in PBEsol, which in a charged cell gives a BRMIX warning, as it starts from neutral atoms. Every run is a single point at a structure that r²SCAN relaxed in our DFT code, in a cell that a learned potential had quenched. A defect's structure is a minimum from a search about one site. It needn't be the lowest there, nor its charge the stable one. The cell has one defect for about 100 O, and a uniform background cancels any charge. Its O are matched to the perfect film's by the least movement, which also names any vacant site, and a distance from the defect is from the nearest of that site and its H. r²SCAN and LAK are meta-GGAs, and HSE06 is a screened hybrid. A shift is a core electron's binding energy, as XPS sees it, less its element's mean in the perfect cell. An initial-state shift has no hole, and is that of the depth of r²SCAN's 1s level, for the metals too. A shift with the hole comes from the cost in total energy of taking an electron from one atom's O 1s, In 3d, Ga 2p or Zn 2p shell and out of the cell, while the valence electrons relax, without spin, and the atoms and the other core electrons are held. That cost less the 1s level's depth is set against its mean over eight O, or two atoms of that metal, drawn at random from the perfect cell, and the difference is added to the initial-state shift. A defect's cell is aligned with the perfect one on the levels of the half of the atoms that lie furthest from the defect. The atoms described are any hydroxyl's O, the nearest metal to any H on metal and, where electrons are trapped, the nearby metal or pair of metals whose spheres gain most s electrons in r²SCAN. Beside an H, those must also match the metals that hold the electrons in our DFT code. If that leaves no O or no metal, the most changed one is added, which is that within 4 Å whose 1s level the defect moves most, up or down. In, Ga and Zn count as bonded to O within 2.65, 2.35 and 2.5 Å, and to H within 2.45, 2.2 and 2.25, and H to O within 1.3.", "film's_making": "The film is modelled by 8 cubic, periodic and stoichiometric cells of 168 atoms, with no surface and no hydrogen of their own. A learned potential cooled each from a melt, at 10 K/ps from 1,900 to 700 K, at no pressure. r²SCAN relaxed the cells to zero pressure, though a cube keeps a shear stress of about 1 GPa, and aged them: it put a vacancy (neutral, and +2) or a proton at each O, or a hydride beside each metal atom, relaxed, undid that and relaxed again, and kept any form that was over 0.04 eV lower with no O–O or metal–metal bond. A wider search can still find lower ones. A sputtered or ALD film isn't made so, and its structure may differ.", "known_errors": "An initial-state shift can have the wrong sign beside a defect: in our first 450 or so defects, r²SCAN's hole added 0.4 to 1.0 eV at a hydroxyl, and took 0.3 to 1.0 eV from a metal with trapped electrons, 0.2 ± 0.1 from a hydride's metal and 0.1 ± 0.2 from an O beside a vacancy. Beside a charged defect that was alone, with no free carriers, the shifts would be roughly 0.2 eV higher for each positive charge and lower for each negative one, which can be 100% of them, and that isn't added. The few drawn atoms leave the zero of the shifts with a hole unsure by about 0.04 eV, or 8% of a shift of 0.5 eV. In five defects' cells, a cutoff of 600 eV or four k-points moved r²SCAN's shifts by at most 0.01 eV, or 2% of their mean size. Between gases, such shifts were within about 5% of those of PySCF with all electrons, though each metal had only two or three gases. No larger cell was tried, and no second code has repeated a film.", "lab_check": "Against hydroxyls' measured O 1s shifts in eight crystalline hydroxides and oxyhydroxides, r²SCAN's were 14% (0.16 eV) off on average, mostly too small, which passes our bar of 25%. LAK's and HSE06's were 12% off. In amorphous InGaZnO₄, ZnGa₂O₄ and ZnAl₂O₄, seven separations of O 1s from a metal's line, less the same in that metal's own oxide, were 92% (0.23 eV) off in r²SCAN, which misses that bar, though the sources themselves scatter by 0.1 to 0.3 eV. The shifts of metal–metal bonds in GaSe and InSe had the right sign and were 33% too small, but are too few for a test. No shift at a vacancy or a hydride was checked.", "series": "XPS shifts: single H atoms in oxygen vacancies in amorphous Ga–Zn oxide (Ga:Zn = 2:1)", "cell": {"name": "cell 4, site 160", "atoms_with_no_defect": "Ga48 Zn24 O96", "side_Å": 12.8, "film's_density_g/cm³": 5.08}, "charge": "−1", "hydrogen_is": "H on metal", "metals_about_the_vacant_site_in_the_perfect_film": "Ga2Zn", "atoms_within_4_Å_of_the_defect_or_described_below,_by_their_numbers_in_this_cell,_xyz_in_Å": "the vacant site: -1.79 0.69 2.04; H 167: 0.00 0.00 0.00; Ga 5: -1.36 1.80 1.20; Ga 38: -0.93 0.10 3.10; Zn 64: 1.25 -0.69 0.97; Ga 26: 0.99 1.15 -0.88; O 75: 2.46 0.14 -0.30; O 158: 0.28 2.47 0.37; O 161: -0.28 1.01 -2.33; Zn 52: -4.31 0.27 2.29; O 157: -1.51 -1.69 3.00; O 90: -2.20 -0.99 -1.18; O 149: -2.45 2.01 -0.24; O 142: -1.94 3.46 2.13; O 109: 0.70 -2.49 1.24; O 110: 0.94 0.06 2.79; O 101: -3.76 -0.09 4.07; O 122: -4.57 2.01 1.59; O 97: -1.06 0.17 5.02; O 79: -4.20 -1.39 1.39; Ga 29: -1.84 1.93 -1.91; Ga 19: -1.39 -1.98 -2.42; O 166: 0.45 -2.05 -2.75; Ga 23: -3.80 3.55 2.27; Zn 53: -3.21 -1.97 3.91; Ga 33: -3.15 -1.94 0.00; Ga 15: -0.64 3.84 3.46; O 146: 1.94 2.45 -1.92; Ga 28: -0.86 -3.04 2.00; O 127: -1.14 2.97 4.96; O 115: 1.06 3.28 3.10", "about_this_form": ["A wider search in r²SCAN has since found a lower form at this site and charge.", "Its H is bonded as at charge +1, and metals nearby trap the two further electrons. Except in Ga-rich films with no In, such forms nearly always lie over their site's form at +1 in HSE06, even with the Fermi level at the conduction edge."], "atoms": [{"line": "O 1s of atom 75", "is": "the most changed O within 4 Å", "neighbours_(and_how_many_O_each_metal_has)": "Ga at 1.86 Å (5 O), Ga at 1.87 Å (4 O), Zn at 1.94 Å (3 O)", "from_the_defect_Å": 2.48, "in_the_perfect_film": "Ga at 1.81 Å (4 O), Zn at 1.88 Å (4 O), Ga at 1.95 Å (5 O)", "moved_from_there_Å": 0.23, "initial-state_shift_in_r²SCAN_eV": -0.77, "of_which_the_change_from_the_perfect_film_eV": -0.86, "shift_with_the_hole_eV": {"r²SCAN": -0.78, "LAK": -0.77, "HSE06": -0.84}}, {"line": "Zn 2p of atom 64", "is": "the nearest metal to an H on metal", "neighbours": "O at 1.90, 1.94 and 1.99 Å; H at 1.73 Å; nearest metal Ga at 2.63 Å", "from_the_defect_Å": 1.73, "in_the_perfect_film": "O at 1.88, 1.90, 2.01 and 2.14 Å; nearest metal Ga at 2.83 Å", "moved_from_there_Å": 0.44, "initial-state_shift_in_r²SCAN_eV": -0.25, "of_which_the_change_from_the_perfect_film_eV": -0.3, "shift_with_the_hole_eV": {"r²SCAN": -0.42, "LAK": -0.46, "HSE06": -0.45}}, {"line": "Ga 2p of atom 38", "is": "a metal with a share of the trapped electrons", "neighbours": "O at 1.88, 1.90 and 1.93 Å; nearest metal Ga at 2.59 Å", "from_the_defect_Å": 1.49, "in_the_perfect_film": "O at 1.83, 1.84, 1.85 and 1.87 Å; nearest metal Zn at 3.08 Å", "moved_from_there_Å": 0.41, "s_electrons_gained_in_r²SCAN": 0.09, "initial-state_shift_in_r²SCAN_eV": 0.01, "of_which_the_change_from_the_perfect_film_eV": 0.1, "shift_with_the_hole_eV": {"r²SCAN": -0.4, "LAK": -0.39, "HSE06": -0.43}}, {"line": "Ga 2p of atom 5", "is": "a metal with a share of the trapped electrons", "neighbours": "O at 1.81, 1.96 and 1.99 Å; nearest metal Ga at 2.59 Å", "from_the_defect_Å": 1.46, "in_the_perfect_film": "O at 1.79, 1.82, 1.89 and 1.90 Å; nearest metal Ga at 3.06 Å", "moved_from_there_Å": 0.41, "s_electrons_gained_in_r²SCAN": 0.08, "initial-state_shift_in_r²SCAN_eV": -0.1, "of_which_the_change_from_the_perfect_film_eV": -0.04, "shift_with_the_hole_eV": {"r²SCAN": -0.53, "LAK": -0.52, "HSE06": -0.58}}], "other_atoms_within_4_Å": {"columns": "the atom (and its neighbours), its distance from the defect in Å, its initial-state shift in r²SCAN, and the change in that from the perfect film, in eV", "rows": ["Ga 26 (4 O and 1 H, was 4 O) 1.76 -0.34 -0.55", "O 158 (Ga3) 2.51 -0.15 -0.72", "O 161 (Ga2Zn) 2.56 -0.14 -0.58", "Zn 52 (3 O, was 4 O) 2.57 0.30 0.93", "O 157 (Ga2Zn) 2.58 -0.31 -0.06", "O 90 (Ga2) 2.69 -0.88 -0.11", "O 149 (Ga2) 2.71 -1.13 -0.47", "O 142 (Ga3) 2.78 0.36 -0.28", "O 109 (Ga2Zn) 2.87 -0.31 -0.12", "O 110 (Ga2Zn) 2.90 -0.38 -0.40", "O 101 (GaZn2) 2.94 -0.43 0.32", "O 122 (Ga2Zn) 3.12 0.27 0.16", "O 97 (Ga3) 3.12 -0.07 -0.14", "O 79 (GaZn2) 3.25 -0.47 0.31", "Ga 29 (4 O) 3.28 -0.44 -0.24", "Ga 19 (4 O) 3.42 -0.46 -0.08", "O 166 (Ga2Zn) 3.46 0.23 -0.06", "Ga 23 (4 O) 3.51 0.38 0.01", "Zn 53 (4 O) 3.55 -0.23 0.15", "Ga 33 (4 O) 3.59 -0.26 0.12", "Ga 15 (4 O) 3.64 -0.02 -0.17", "O 146 (Ga2Zn) 3.67 -0.44 -0.47", "Ga 28 (4 O) 3.74 -0.31 0.03", "O 127 (Ga2Zn) 3.77 0.08 -0.20", "O 115 (Ga2Zn) 4.00 0.09 -0.18"]}, "initial-state_shifts_in_r²SCAN_of_the_cell's_95_O": {"mean_change_from_the_perfect_film_of_the_17_within_4_Å_eV": -0.23, "greatest_eV": {"here": 0.94, "at_the_same_sites_in_the_perfect_film": 1.01}, "number_over_+0.8_eV": {"here": 1, "at_the_same_sites_in_the_perfect_film": 1}}, "rough_addition_to_the_shifts_beside_the_defect_if_it_were_alone,_with_no_background_or_free_carriers,_as_a_point_charge_in_the_film's_calculated_static_permittivity_eV": -0.26, "mean_seconds_for_one_hole_on_16_vCPUs,_with_the_last_two_starting_from_r²SCAN's_orbitals": {"the start in PBEsol": 262, "r²SCAN": 306, "LAK": 336, "HSE06": 2667}, "run_times": ["r²SCAN ground state, with core levels and field gradients, in VASP, 2 runs (168 atoms): 367 to 762 s each on 16 vCPUs (AMD EPYC, Intel Xeon).", "single points with a core hole in r²SCAN, then LAK, then HSE06, in VASP, 4 runs (168 atoms): 2,802 to 4,272 s each on 16 vCPUs (AMD EPYC, Intel Xeon).", "LAK ground state, with core levels and field gradients, in VASP (168 atoms): 670 s on 16 vCPUs (AMD EPYC).", "HSE06 ground state, with core levels and field gradients, in VASP (168 atoms): 3,236 s on 16 vCPUs (AMD EPYC)."]}